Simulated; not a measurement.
{"formula": "Ni2RhSe4", "space_group": "P-1", "property": "plasma frequency and Fermi velocity", "method": {"name": "r²SCAN", "program": "The DFT code and BoltzTraP2 26.3.1", "known_error": "In our tests on 28 metals, its plasma frequencies missed the measured ones by 13% in the median and were mostly too high, most of all in the magnets Fe and FeSn, at 1.7 and 2.6 times the measured."}, "notes": ["BoltzTraP2 interpolated the bands from 852 irreducible k-points. The sums over the Fermi surface are at 300 K, without spin–orbit coupling. The plasma frequency is Drude's, unscreened. All electrons are taken to have one mean free path λ, which isn't calculated. Correlations that make electrons heavier are left out."], "caution": "The crystal's structure or ground state is in some doubt; see the notes after the results.", "structure": {"cell": {"a": 3.862, "b": 6.027, "c": 6.008, "alpha": 64.72, "beta": 85.35, "gamma": 77.42}, "sites": [["Ni", "2i", 0.3609, 0.4458, 0.3173], ["Rh", "1a", 0, 0, 0], ["Se", "2i", 0.0918, 0.7505, 0.4564], ["Se", "2i", 0.4117, 0.2548, 0.0374]], "relaxed_in": "r²SCAN", "starting_structure": "a calculated one from the Alexandria database"}, "values": {"plasma_frequency_eV": 2.77, "rms_fermi_velocity_1e5_m_per_s": 3.3, "resistivity_times_mean_free_path_1e-16_ohm_m2": 23.1, "lowest_plasma_frequency_eV": 2.37, "highest_plasma_frequency_eV": 3.0, "resistivity_times_mean_free_path_along_best_axis_1e-16_ohm_m2": 19.6, "resistivity_times_mean_free_path_along_worst_axis_1e-16_ohm_m2": 29.9}, "ground_state": {"method": "r²SCAN", "program": "dft", "energy_above_hull_meV_per_atom": 28, "magnetic_order": "none"}, "notes_on_the_results": {"notes": ["The plasma frequency is 3.00 eV at 22° from [101], 2.89 at 18° from [1−1−1] and 2.37 at 7° from [01−1], with a root mean square of 2.77. On their own k-mesh, these sums have 0.48 states per eV and atom at the Fermi level.", "The resistivity times λ is 19.6 × 10⁻¹⁶ Ω m² at 10° from the normal to the bc plane, 22.1 at 10° from [011] and 29.9 at 3° from [01−1], with a harmonic mean of 23.1.", "The remaining notes are on the crystal's structure and ground state.", "Another structure of this formula, one built by analogy with a form of Ni₂RhS₄, in space group Imma, lies 27 meV per atom below the crystal."]}, "run_times": {"this_property": ["r²SCAN single point with band energies, 3 runs (7 atoms, 360 k-points): from 13 s (bands at 338 k-points) to 25 s (bands at 852 k-points) on 16 vCPUs (Intel Xeon), summing to 62 s.", "BoltzTraP2, band interpolation and Boltzmann transport, 2 runs (7 atoms, 5 bands): 3 s (338 irreducible k-points) and 4 s (852 irreducible k-points) on 4 vCPUs (AMD EPYC).", "Together these used 17 vCPU-minutes."]}}